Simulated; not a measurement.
{"formula": "BaCoCl4", "space_group": "I4_1/amd", "property": "effective masses", "method": {"name": "r²SCAN+U+rVV10 without spin–orbit coupling or phonons, as the bare bands' conductivity masses, averaged over each edge's carriers at 300 K", "program": "The DFT code and BoltzTraP2 26.3.1"}, "notes": ["A carrier's mass is the harmonic mean over directions.", "The distance to the next band is the least at one k-point, among the states within 0.1 eV of the edge.", "The moments are held in their order, which a real crystal may have lost at 300 K. Another order, even of nearly the same energy, can halve or double a heavy mass.", "Values are capped at 50 mₑ. A heavier mass is only rough, and the interpolation's noise can make it far too light.", "These masses can depend strongly on the U, and with the same U two codes differed by a quarter in one of our tests. Real carriers in such a crystal may hop as small polarons, which are left out.", "Coordinates of k are in the reciprocal axes of the conventional cell.", "The remaining notes are on the crystal's structure and ground state.", "In our tests on five chlorides and bromides, the gap in r²SCAN with a U was up to 1.5 eV too narrow.", "r²SCAN+U+rVV10 can choose the wrong magnetic order, or give one to a crystal that really has none."], "caution": "Some of these results are doubtful; see the notes after them.", "values": {"electron_mass_mₑ": 27, "electron_masses_by_direction_mₑ": {"in the ab plane": 21, "along c": "over 50"}, "electron_density_of_states_mass_mₑ": 24, "effective_density_of_conduction_states_at_300_K_per_cm3": 2.9e+21, "conduction_bottom_at": "zone-boundary point k = (0.5, 0.5, 0.5)", "distance_to_the_next_conduction_band_of_its_spin_eV": 0.0, "hole_mass_mₑ": 15, "hole_masses_by_direction_mₑ": {"in the ab plane": 30, "along c": 7.6}, "hole_density_of_states_mass_mₑ": 13, "effective_density_of_valence_states_at_300_K_per_cm3": 1.2e+21, "valence_top_at": "zone-boundary point k = (0.5, 0.5, 0.5)", "distance_to_the_next_valence_band_of_its_spin_eV": 0.0}, "structure": {"origin_choice": 2, "cell": {"a": 9.582, "c": 8.218}, "sites": [["Ba", "4a", 0, 0.75, 0.125], ["Co", "4b", 0, 0.25, 0.375], ["Cl", "16h", 0, 0.0675, 0.1987]], "relaxed_in": "r²SCAN+U+rVV10 (U = 2.3 eV on Co)", "starting_structure": "a calculated one from the Alexandria database"}, "ground_state": {"method": "r²SCAN+U+rVV10", "program": "dft", "energy_above_hull_meV_per_atom": 65, "magnetic_order": "antiferromagnetic"}, "notes_on_the_results": {"notes": ["Electrons, whose edge lies at the zone-boundary point k = (0.5, 0.5, 0.5): 21.4 mₑ in the ab plane and 57 along c, with a harmonic mean of 27.0. Their density-of-states mass, with all bands and valleys, is 23.8 mₑ. At the edge's own wavevector, the next band of its spin lies 0.04 eV higher. Among the states within 0.1 eV of the edge, that vertical distance falls to zero."], "on_the_method": {"known_error": "We have no test on magnets or on bands as narrow as its electrons' and holes', whose masses depend strongly on the functional and the U, and whose real carriers often hop as small polarons."}}, "run_times": {"this_property": ["r²SCAN+U+rVV10 single point with band energies, 5 runs (12 atoms, 5×5×5 k-mesh, spin-polarised): from 17 s (bands at 23 k-points) to 95 s (bands at 320 k-points) on 16 vCPUs (Intel Xeon), summing to 4.2 min.", "BoltzTraP2, band interpolation and Boltzmann transport (12 atoms, 14 bands, 173 irreducible k-points): 5 s on 4 vCPUs (Intel Xeon).", "Together these used 67 vCPU-minutes."]}}